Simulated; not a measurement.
{"material": "amorphous Ta₀.₈Zr₀.₂O₂.₄ on SiGe₃", "family": "amorphous insulators on silicon, germanium and other cubic channels", "design": {"channel": "SiGe3", "host": "Ta", "guest": "Zr", "share": 0.2, "nitrogen": 0}, "what": "one cell of amorphous Ta₀.₈Zr₀.₂O₂.₄", "formula": "Ta24Zr6O72", "method": "Quenched from the melt with the learned potential PET-MAD, which also gave the vibrations, and relaxed with its cell in r²SCAN (our DFT code). The gap with vibrations is from one snapshot, so its difference from the gap at rest is noisy. A gap is at Γ. It passes over one filled level for every 20 anions, and up to as many empty ones that are spread over fewer than ten atoms. The optical permittivity is from r²SCAN in VASP.", "check_against_measurements": {"summary": "This method failed its check, against internal photoemission from one group on 12 channels and photoemission from seven groups on silicon. Between channels, a change in the insulator's conduction edge over the channel's valence edge was 0.68 eV off (root mean square), where 0.5 was allowed and predicting no change gives 0.70. A change of insulator was 0.69 eV off for electrons, against 0.64, and 0.87 for holes, against 0.92. Without silica, both were about twice as far off as predicting no change. Against internal photoemission, the conduction edges of insulators other than silica lay 0.5 eV too low on silicon, on average, and 0.5 eV too high on germanium. Barriers for holes were 0.7 eV too high on average, and Al₂O₃'s and HfO₂'s on silicon 0.9 to 2.3 eV too high. Nine of the alloy channels weren't compared, SiGe among them. The channel's gap, which the barrier for electrons subtracts, is unchecked, as are the density, the permittivity and the bonds.", "properties": {}}, "caveats": ["By our own rule, a cell is partly crystallised if its cations' strongest Bragg peak is over half a perfect crystal's. Glassy ones have 0.15 to 0.4 of it, and some lie between.", "The hybrid's gaps of these glasses can miss those of real films by about 2 eV either way. Silica's is 9.9 eV against a measured 8.9 (Afanas'ev and Stesmans, 2000)."], "quench_ps": 13.8, "partly_crystallised": false, "density_g_cm3": 6.18, "optical_permittivity_zz": 3.776, "gap_ev": {"r2scan": 4.095, "hse06": 5.153, "dielectric_dependent_pbe0": 6.058, "dielectric_dependent_pbe0_with_vibrations": 5.746}, "cations": {"Ta": {"anions_around": 5.542, "median_bond_angstrom": 1.95}, "Zr": {"anions_around": 6.0, "median_bond_angstrom": 2.083}}, "largest_force_left_ev_angstrom": 0.036, "structure_from_learned_potential": {"lattice_angstrom": [[11.713, 0.0, 0.0], [0.0, 11.713, 0.0], [0.0, 0.0, 11.713]], "sites_fractional": [["Ta", 0.8949, 0.1183, 0.0968], ["Ta", 0.3524, 0.3882, 0.4399], ["O", 0.4769, 0.5136, 0.7684], ["O", 0.9563, 0.5078, 0.0622], ["Zr", 0.4834, 0.8818, 0.9498], ["O", 0.3768, 0.7243, 0.7096], ["O", 0.8139, 0.7436, 0.476], ["Ta", 0.7716, 0.9143, 0.796], ["O", 0.7582, 0.4679, 0.616], ["O", 0.68, 0.4471, 0.3699], ["Ta", 0.2519, 0.7501, 0.1079], ["O", 0.6693, 0.2072, 0.2813], ["O", 0.8861, 0.1884, 0.948], ["O", 0.6448, 0.6061, 0.5193], ["Zr", 0.5014, 0.653, 0.6247], ["Ta", 0.9569, 0.1725, 0.8043], ["O", 0.5115, 0.3033, 0.4405], ["O", 0.6197, 0.9192, 0.8382], ["O", 0.8915, 0.2155, 0.2174], ["O", 0.7219, 0.6669, 0.1372], ["Ta", 0.6228, 0.4289, 0.5163], ["O", 0.9131, 0.2495, 0.6704], ["O", 0.644, 0.6462, 0.7294], ["O", 0.6556, 0.0197, 0.4805], ["O", 0.9207, 0.3757, 0.4203], ["O", 0.0254, 0.6295, 0.3933], ["O", 0.0727, 0.0636, 0.8125], ["O", 0.1653, 0.5309, 0.927], ["Ta", 0.3804, 0.2169, 0.0122], ["O", 0.5404, 0.8118, 0.5558], ["Zr", 0.9144, 0.3956, 0.5837], ["Ta", 0.2387, 0.0327, 0.8107], ["O", 0.3214, 0.1512, 0.1573], ["Ta", 0.0293, 0.6195, 0.9477], ["Zr", 0.1211, 0.5929, 0.5407], ["O", 0.5195, 0.5967, 0.211], ["O", 0.2318, 0.7811, 0.2658], ["O", 0.2755, 0.1286, 0.6937], ["O", 0.3801, 0.4101, 0.2877], ["Zr", 0.4138, 0.4764, 0.1327], ["Ta", 0.5724, 0.7399, 0.1816], ["O", 0.0366, 0.8732, 0.4079], ["O", 0.8084, 0.7885, 0.7003], ["O", 0.1991, 0.748, 0.5062], ["Ta", 0.5851, 0.5733, 0.8815], ["O", 0.4627, 0.5, 0.5269], ["O", 0.1779, 0.6089, 0.7059], ["O", 0.237, 0.9171, 0.0646], ["O", 0.5186, 0.2511, 0.1051], ["O", 0.3777, 0.8887, 0.4041], ["Ta", 0.2118, 0.8719, 0.4027], ["O", 0.7335, 0.5171, 0.9217], ["Ta", 0.8026, 0.5378, 0.0666], ["Ta", 0.6061, 0.1669, 0.426], ["O", 0.08, 0.7433, 0.8571], ["O", 0.446, 0.2478, 0.8583], ["Ta", 0.1988, 0.0513, 0.1391], ["O", 0.0596, 0.1118, 0.0878], ["O", 0.1054, 0.7065, 0.0777], ["Ta", 0.5328, 0.9131, 0.4351], ["O", 0.0803, 0.4295, 0.6262], ["O", 0.3596, 0.2975, 0.5981], ["O", 0.3078, 0.5998, 0.1181], ["O", 0.7255, 0.1022, 0.0858], ["O", 0.5725, 0.3414, 0.6579], ["O", 0.2203, 0.0128, 0.5019], ["O", 0.237, 0.4941, 0.4658], ["Ta", 0.1243, 0.4434, 0.7908], ["O", 0.931, 0.5894, 0.5951], ["Ta", 0.5837, 0.1113, 0.1512], ["O", 0.8912, 0.7649, 0.2247], ["O", 0.2689, 0.2439, 0.4166], ["O", 0.0625, 0.2996, 0.8323], ["O", 0.3812, 0.9628, 0.8454], ["O", 0.7662, 0.4205, 0.1631], ["O", 0.9775, 0.5269, 0.8233], ["O", 0.8762, 0.6947, 0.9955], ["O", 0.5581, 0.7136, 0.9457], ["O", 0.8374, 0.0523, 0.7561], ["O", 0.4398, 0.8074, 0.1174], ["Ta", 0.3099, 0.1389, 0.531], ["Ta", 0.7807, 0.6496, 0.6089], ["Ta", 0.8192, 0.8226, 0.0848], ["O", 0.1772, 0.9976, 0.2825], ["O", 0.32, 0.3551, 0.0378], ["O", 0.5388, 0.0453, 0.2953], ["O", 0.493, 0.037, 0.0381], ["O", 0.3119, 0.7552, 0.9344], ["O", 0.8409, 0.8963, 0.9343], ["O", 0.2788, 0.401, 0.7732], ["Ta", 0.2344, 0.7423, 0.7921], ["Ta", 0.9384, 0.7564, 0.3746], ["O", 0.891, 0.9606, 0.1379], ["O", 0.6633, 0.8656, 0.0938], ["Ta", 0.432, 0.3521, 0.7375], ["O", 0.5941, 0.81, 0.3237], ["Zr", 0.7967, 0.3332, 0.3121], ["O", 0.7203, 0.2652, 0.4865], ["O", 0.2558, 0.1223, 0.9504], ["O", 0.4566, 0.0851, 0.4986], ["O", 0.5195, 0.4838, 0.9941], ["O", 0.2022, 0.8892, 0.7392]]}, "structure_after_r2scan": {"lattice_angstrom": [[11.969, -0.043, 0.058], [-0.043, 11.309, -0.074], [0.058, -0.074, 11.995]], "sites_fractional": [["Ta", 0.9014, 0.1422, 0.0906], ["Ta", 0.3539, 0.3903, 0.4409], ["O", 0.4832, 0.5029, 0.7788], ["O", 0.9542, 0.4917, 0.037], ["Zr", 0.4726, 0.8794, 0.9407], ["O", 0.3706, 0.7048, 0.7251], ["O", 0.8107, 0.7498, 0.4927], ["Ta", 0.7618, 0.9114, 0.8055], ["O", 0.7535, 0.4596, 0.6176], ["O", 0.6718, 0.4511, 0.3745], ["Ta", 0.2658, 0.7399, 0.1084], ["O", 0.6764, 0.2043, 0.2774], ["O", 0.8992, 0.207, 0.9441], ["O", 0.6419, 0.6057, 0.5313], ["Zr", 0.4995, 0.6501, 0.6357], ["Ta", 0.9626, 0.1727, 0.8023], ["O", 0.5105, 0.3006, 0.4371], ["O", 0.6108, 0.9191, 0.8353], ["O", 0.8954, 0.246, 0.2056], ["O", 0.7131, 0.6896, 0.1128], ["Ta", 0.62, 0.424, 0.5186], ["O", 0.9154, 0.2409, 0.6689], ["O", 0.6409, 0.645, 0.735], ["O", 0.6457, 0.0123, 0.4763], ["O", 0.9119, 0.3744, 0.4214], ["O", 0.0082, 0.6286, 0.3929], ["O", 0.0738, 0.0592, 0.8097], ["O", 0.1868, 0.5647, 0.8918], ["Ta", 0.3912, 0.2016, 0.0106], ["O", 0.5173, 0.8096, 0.5595], ["Zr", 0.9078, 0.389, 0.5811], ["Ta", 0.2374, 0.0284, 0.809], ["O", 0.3226, 0.1436, 0.1516], ["Ta", 0.0394, 0.623, 0.9529], ["Zr", 0.114, 0.5931, 0.5272], ["O", 0.5328, 0.5948, 0.2061], ["O", 0.235, 0.7759, 0.2598], ["O", 0.2759, 0.122, 0.6906], ["O", 0.3868, 0.4165, 0.2935], ["Zr", 0.4335, 0.4607, 0.1367], ["Ta", 0.5715, 0.7471, 0.1814], ["O", 0.0319, 0.8773, 0.4055], ["O", 0.8072, 0.7852, 0.7115], ["O", 0.1904, 0.7472, 0.4913], ["Ta", 0.5904, 0.5683, 0.8867], ["O", 0.4611, 0.4995, 0.5328], ["O", 0.1644, 0.6158, 0.6885], ["O", 0.226, 0.9081, 0.068], ["O", 0.5222, 0.2423, 0.1099], ["O", 0.3689, 0.8881, 0.3968], ["Ta", 0.2058, 0.875, 0.3916], ["O", 0.742, 0.5282, 0.9219], ["Ta", 0.8134, 0.5499, 0.0614], ["Ta", 0.6024, 0.1615, 0.4166], ["O", 0.0731, 0.7559, 0.8696], ["O", 0.4432, 0.2393, 0.8552], ["Ta", 0.1946, 0.0522, 0.1342], ["O", 0.0617, 0.1246, 0.0876], ["O", 0.1269, 0.6733, 0.0812], ["Ta", 0.519, 0.9071, 0.4372], ["O", 0.0753, 0.4232, 0.6162], ["O", 0.3586, 0.2962, 0.5938], ["O", 0.3328, 0.5906, 0.1134], ["O", 0.7357, 0.1218, 0.079], ["O", 0.5645, 0.3311, 0.6528], ["O", 0.2132, 0.0117, 0.4975], ["O", 0.2357, 0.4941, 0.4637], ["Ta", 0.1269, 0.449, 0.769], ["O", 0.9239, 0.5835, 0.5989], ["Ta", 0.5975, 0.0988, 0.1475], ["O", 0.8648, 0.7784, 0.2448], ["O", 0.2739, 0.2413, 0.4159], ["O", 0.0722, 0.3, 0.8171], ["O", 0.3832, 0.9678, 0.8385], ["O", 0.7749, 0.4542, 0.1781], ["O", 0.9928, 0.5258, 0.826], ["O", 0.9025, 0.7023, 0.0335], ["O", 0.5552, 0.7137, 0.9453], ["O", 0.8362, 0.0508, 0.7759], ["O", 0.4421, 0.8106, 0.1159], ["Ta", 0.3097, 0.1358, 0.5303], ["Ta", 0.7771, 0.6469, 0.6164], ["Ta", 0.8146, 0.8403, 0.1011], ["O", 0.1708, 0.0, 0.2764], ["O", 0.3373, 0.3483, 0.0377], ["O", 0.539, 0.0464, 0.2914], ["O", 0.4971, 0.0377, 0.031], ["O", 0.3177, 0.759, 0.9386], ["O", 0.8146, 0.8799, 0.9444], ["O", 0.2808, 0.4036, 0.7629], ["Ta", 0.2311, 0.7208, 0.8051], ["Ta", 0.926, 0.7629, 0.3844], ["O", 0.8963, 0.9779, 0.136], ["O", 0.6653, 0.9035, 0.1317], ["Ta", 0.4296, 0.3446, 0.7367], ["O", 0.5831, 0.8021, 0.3294], ["Zr", 0.7912, 0.3435, 0.3113], ["O", 0.7142, 0.2625, 0.4823], ["O", 0.2574, 0.1155, 0.9511], ["O", 0.4519, 0.0786, 0.494], ["O", 0.5377, 0.473, 0.999], ["O", 0.207, 0.876, 0.7504]]}, "run_times": ["r²SCAN and HSE06 on the channel's crystal in our DFT code (8 atoms): 227 s on 16 vCPUs (AMD EPYC).", "melt, quench and vibrations of the glass with PET-MAD, 6 runs (102 atoms): 1,715 to 2,335 s each on 4 vCPUs (AMD EPYC).", "r²SCAN relaxation of the glass in our DFT code, 6 runs (102 atoms): 155 to 706 s each on 16 vCPUs (AMD EPYC, Intel Xeon).", "levels of the glass in our DFT code, once with HSE06 and twice with dielectric-dependent PBE0, 6 runs (102 atoms): 249 to 494 s each on 16 vCPUs (AMD EPYC, Intel Xeon).", "melt and quench of the insulator on the channel with PET-MAD, 10 runs (223 atoms): 534 to 1,314 s each on 16 vCPUs (AMD EPYC, Intel Xeon).", "r²SCAN relaxation of the stack in our DFT code, 10 runs (223 atoms): 188 to 430 s each on 16 vCPUs (AMD EPYC, Intel Xeon)."]}